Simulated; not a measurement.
{"material": "amorphous SiO₂/largely crystalline HfO₂ with an oxide layer of 75% Nb and 25% Li", "family": "dipole layers between amorphous silica and largely crystalline hafnia", "design": {"dopant": "Li", "codopant": "Nb", "share": 75}, "added_cations_1e14_per_cm2": {"Li": 1.81, "Nb": 5.44}, "method": "Learned potentials made this structure. NEP89 quenched the two films, and PET-MAD relaxed them, and then, with every mass set to 25 u, melted the middle of the stack at 5000 K, held it at 3200 K for 4.5 ps, cooled it to 1400 K in 9 ps and then to 100 K, and relaxed it. r²SCAN at 500 eV (PAW, Γ point, dipole correction) then relaxed it for up to 12 steps, towards 0.12 eV/Å. Atoms tagged 0 stayed where the potentials put them, and those tagged 2 moved as one body. The undoped stacks' and crystalline oxides' values were calculated beforehand in the DFT code, with the same PAW files. A threshold shift is the vacuum step of a blank, which is the same stack with a layer of HfO₂, less this stack's.", "check_against_measurements": "This method missed its check: for six elements, differences between mean shifts were 0.32 V off, where 0.25 was allowed and predicting no change gives 0.44. That supports a large change's direction, and not its size. The other quantities are unchecked. No measured shift was compared for Li. No measured shift was compared for Nb.", "limits": "There is no silicon channel, gate metal or fixed charge, and the layer was put at the interface by hand. The potentials have no explicit long-range electrostatics. PET-MAD's energies favour large dipoles more than r²SCAN's do, so it probably exaggerates differences between layers. The slab's free faces can set its gap. The melt's height is fixed by an assumed volume for each oxide, which the added thickness mostly repeats.", "note": "This is one small glass. Its step scatters from glass to glass by 0.6 to 1.2 V, depending on the layer, so only the mean of many is a prediction. A state's shares are as the DFT code divides it among the atoms, and another division would give other shares.", "zero_of_the_shifts": "The blank only adds HfO₂ to HfO₂, which should shift nothing, yet its vacuum step lies 0.26 ± 0.05 V from that of the stack with no layer, for an unknown cause. So the zero of these shifts is unsure by about that much, and those from the blank were mostly more negative than the measured ones.", "threshold_shift_of_all_cells_V": {"mean": -0.38, "standard_error": 0.066, "cells": 128, "mean_from_the_stack_with_no_layer": -0.116}, "r2SCAN": {"vacuum_step_hafnia_less_silica_eV": -1.16, "slab_gap_eV": 2.982, "highest_filled_state_shares": {"Si": 0.0, "O": 0.95, "Hf": 0.05, "Nb": 0.0, "Li": 0.0}, "lowest_empty_state_shares": {"Si": 0.01, "O": 0.33, "Hf": 0.03, "Nb": 0.63, "Li": 0.0}, "threshold_shift_V": -0.706, "largest_force_left_eV_per_angstrom": 0.561, "dopants": {"Li": {"effective_coordination_number": 3.15, "oxygen_bond_angstrom": 1.961, "share_of_its_oxygens_on_Si": 0.43, "share_of_its_oxygens_on_Hf": 0.57}, "Nb": {"effective_coordination_number": 4.73, "oxygen_bond_angstrom": 1.916, "share_of_its_oxygens_on_Si": 0.31, "share_of_its_oxygens_on_Hf": 0.54}}, "Si_O_Si_bridges": 44, "oxygens_on_one_Si": 9, "O_O_bonds": 0}, "structure_from_the_learned_potentials": {"cell_angstrom": [10.5, 10.5, 29.0], "elements": "Si O O O O Si O Si O O O O O O O O Si O O O O Si Si O Si Si Si Si O O O O O O O O O Si O O O Si Si O O O Si O Si Si Si Si O O Si O O O O O O O Si Si O O Si Si O Si O O O O O O O Hf O O O O O O Hf Hf Hf Hf Hf Hf Hf O O Hf Hf Hf Hf Hf Hf Hf Hf Hf Hf O O O O O Hf O O O Hf O O Hf O O O O O O O O O O O O O Hf O O Hf O O O O O Hf O O O O O O O Nb Nb Nb Li O Nb O O O Li O Nb O O O O O O O Nb O O", "tags": "000001100110010111111111100010001000000110111110011101001001010011111110221112121112121112222121111112212212211121221112221222122211222211122112111111111111111111111111", "positions_angstrom": [[9.438, 1.567, 7.274], [3.667, 6.087, 7.434], [10.252, 8.343, 5.654], [7.912, 2.169, 7.427], [0.241, 3.894, 8.555], [1.47, 9.629, 10.982], [4.361, 3.898, 10.269], [0.986, 3.529, 7.182], [6.335, 0.138, 7.189], [7.032, 5.782, 11.185], [5.79, 2.188, 15.263], [3.45, 8.221, 8.957], [4.907, 9.695, 5.297], [0.653, 2.089, 11.098], [9.073, 8.654, 8.153], [9.341, 4.272, 10.766], [1.683, 6.622, 11.534], [6.626, 4.351, 9.085], [0.993, 5.572, 10.516], [6.814, 0.984, 13.051], [0.31, 5.593, 15.566], [6.498, 5.857, 9.686], [7.555, 1.98, 12.032], [3.211, 6.022, 11.719], [10.254, 5.012, 9.626], [6.342, 1.71, 7.544], [2.511, 9.424, 8.367], [1.383, 8.343, 5.857], [1.791, 1.271, 17.003], [2.467, 2.821, 7.304], [5.47, 8.047, 7.237], [5.261, 2.635, 6.728], [4.921, 4.614, 12.841], [9.355, 0.16, 6.494], [1.267, 4.969, 6.508], [10.402, 2.577, 6.418], [9.43, 6.233, 8.894], [3.481, 10.419, 5.709], [10.253, 1.352, 8.668], [2.082, 10.297, 9.632], [4.994, 6.381, 9.534], [2.72, 5.62, 6.187], [3.81, 4.47, 11.673], [8.335, 3.089, 12.939], [5.791, 1.856, 9.058], [1.101, 6.833, 13.031], [1.323, 2.707, 12.443], [7.583, 8.795, 5.908], [6.082, 9.27, 6.373], [5.785, 3.216, 9.903], [5.823, 0.805, 14.362], [8.647, 7.581, 9.257], [2.229, 6.995, 5.423], [10.441, 10.162, 10.896], [9.071, 9.065, 6.565], [2.196, 9.582, 5.138], [8.563, 1.374, 10.902], [1.453, 8.596, 7.463], [3.56, 4.339, 5.521], [7.177, 7.08, 8.881], [3.37, 10.364, 7.349], [1.491, 8.037, 10.807], [4.518, 7.212, 8.246], [3.714, 2.834, 6.207], [6.698, 10.144, 15.139], [0.299, 3.83, 13.0], [2.7, 0.292, 13.653], [9.35, 4.238, 12.401], [1.73, 1.615, 13.578], [10.075, 1.146, 10.317], [6.398, 2.814, 11.319], [3.457, 1.497, 5.278], [0.344, 9.83, 21.835], [3.848, 2.057, 22.043], [8.639, 7.956, 10.868], [6.858, 6.384, 18.996], [2.121, 7.628, 16.42], [7.346, 0.584, 23.424], [5.557, 3.802, 20.194], [7.342, 9.83, 21.837], [5.725, 0.769, 20.195], [8.992, 5.874, 20.146], [0.096, 6.539, 18.321], [5.594, 6.991, 23.855], [7.414, 4.526, 19.664], [3.846, 0.583, 23.422], [0.514, 10.366, 16.315], [5.416, 2.276, 17.321], [9.099, 2.284, 18.155], [2.095, 8.422, 22.32], [9.095, 3.175, 22.339], [9.093, 4.549, 23.809], [2.096, 1.734, 23.859], [7.269, 10.216, 19.707], [5.595, 8.421, 22.319], [0.344, 10.025, 19.813], [5.826, 6.163, 17.269], [3.754, 4.692, 19.669], [8.715, 7.299, 18.693], [4.113, 10.15, 19.791], [2.051, 7.414, 18.507], [7.344, 5.841, 23.434], [3.844, 5.841, 23.433], [9.108, 8.682, 20.152], [9.094, 6.99, 23.855], [5.593, 9.795, 23.786], [7.696, 9.124, 17.927], [2.093, 4.549, 23.808], [5.596, 3.173, 22.34], [5.504, 8.057, 16.379], [8.649, 4.26, 17.96], [2.245, 3.361, 20.227], [0.344, 5.84, 23.432], [4.039, 6.28, 18.31], [3.843, 4.581, 21.854], [0.346, 0.584, 23.423], [4.52, 0.158, 16.276], [5.64, 8.797, 20.115], [0.517, 3.163, 18.404], [0.344, 4.582, 21.853], [5.594, 4.549, 23.808], [7.345, 4.583, 21.853], [1.97, 8.581, 20.183], [0.345, 2.059, 22.044], [9.098, 9.794, 23.787], [2.094, 6.99, 23.853], [3.485, 9.0, 18.086], [3.845, 7.305, 22.038], [0.344, 7.304, 22.036], [9.095, 8.42, 22.32], [9.691, 1.275, 16.58], [9.043, 3.3, 20.222], [2.097, 3.173, 22.339], [9.096, 1.733, 23.861], [7.344, 7.304, 22.036], [7.347, 2.059, 22.045], [4.319, 0.51, 13.709], [0.59, 9.25, 17.98], [0.168, 4.804, 19.675], [5.598, 1.734, 23.862], [2.096, 9.796, 23.788], [1.996, 5.819, 19.789], [9.222, 0.699, 19.512], [3.84, 9.829, 21.835], [5.751, 5.636, 15.197], [3.672, 7.835, 14.413], [1.648, 6.486, 14.871], [2.276, 2.172, 18.518], [4.692, 6.328, 13.87], [9.225, 5.354, 16.465], [2.686, 3.423, 12.069], [7.797, 7.114, 12.419], [6.03, 4.191, 17.591], [7.112, 1.612, 18.096], [3.534, 3.538, 17.97], [6.005, 3.816, 14.268], [2.0, 0.699, 19.794], [7.716, 8.732, 15.91], [2.331, 9.999, 12.287], [8.896, 5.668, 13.012], [7.911, 6.882, 16.695], [4.077, 1.244, 18.48], [2.159, 9.994, 14.987], [7.987, 7.969, 14.051], [9.476, 9.173, 15.712], [3.863, 9.007, 16.2], [5.897, 7.316, 12.799], [3.017, 5.303, 14.613]]}, "structure_after_r2SCAN": {"cell_angstrom": [10.5, 10.5, 29.0], "elements": "Si O O O O Si O Si O O O O O O O O Si O O O O Si Si O Si Si Si Si O O O O O O O O O Si O O O Si Si O O O Si O Si Si Si Si O O Si O O O O O O O Si Si O O Si Si O Si O O O O O O O Hf O O O O O O Hf Hf Hf Hf Hf Hf Hf O O Hf Hf Hf Hf Hf Hf Hf Hf Hf Hf O O O O O Hf O O O Hf O O Hf O O O O O O O O O O O O O Hf O O Hf O O O O O Hf O O O O O O O Nb Nb Nb Li O Nb O O O Li O Nb O O O O O O O Nb O O", "tags": "000001100110010111111111100010001000000110111110011101001001010011111110221112121112121112222121111112212212211121221112221222122211222211122112111111111111111111111111", "positions_angstrom": [[9.438, 1.567, 7.274], [3.667, 6.087, 7.434], [10.252, 8.343, 5.654], [7.912, 2.169, 7.427], [0.241, 3.894, 8.555], [1.472, 9.684, 10.946], [4.273, 3.85, 10.204], [0.986, 3.529, 7.182], [6.335, 0.138, 7.189], [7.104, 5.8, 11.099], [5.884, 2.38, 15.211], [3.45, 8.221, 8.957], [4.907, 9.695, 5.297], [0.643, 2.172, 11.043], [9.073, 8.654, 8.153], [9.331, 4.309, 10.76], [1.702, 6.654, 11.462], [6.558, 4.33, 9.033], [1.0, 5.6, 10.464], [6.76, 1.024, 13.008], [0.456, 5.596, 15.494], [6.505, 5.839, 9.63], [7.501, 2.011, 12.003], [3.223, 6.051, 11.606], [10.252, 5.021, 9.614], [6.342, 1.71, 7.544], [2.511, 9.424, 8.367], [1.383, 8.343, 5.857], [2.047, 1.513, 16.68], [2.467, 2.821, 7.304], [5.47, 8.047, 7.237], [5.261, 2.635, 6.728], [4.956, 4.633, 12.701], [9.355, 0.16, 6.494], [1.267, 4.969, 6.508], [10.402, 2.577, 6.418], [9.43, 6.233, 8.894], [3.481, 10.419, 5.709], [10.253, 1.352, 8.668], [2.054, 10.335, 9.581], [5.009, 6.398, 9.537], [2.72, 5.62, 6.187], [3.768, 4.489, 11.6], [8.203, 3.19, 12.914], [5.766, 1.826, 9.046], [1.12, 6.813, 12.96], [1.252, 2.776, 12.418], [7.583, 8.795, 5.908], [6.082, 9.27, 6.373], [5.721, 3.203, 9.862], [5.767, 0.932, 14.381], [8.612, 7.562, 9.205], [2.229, 6.995, 5.423], [10.448, 10.227, 10.924], [9.071, 9.065, 6.565], [2.196, 9.582, 5.138], [8.555, 1.433, 10.9], [1.453, 8.596, 7.463], [3.56, 4.339, 5.521], [7.184, 7.011, 8.755], [3.37, 10.364, 7.349], [1.482, 8.091, 10.787], [4.518, 7.212, 8.246], [3.714, 2.834, 6.207], [7.027, 10.484, 15.113], [0.196, 3.843, 13.005], [2.773, 0.466, 13.487], [9.271, 4.304, 12.389], [1.616, 1.638, 13.523], [10.065, 1.193, 10.318], [6.357, 2.845, 11.27], [3.457, 1.497, 5.278], [0.651, 10.065, 21.557], [4.156, 2.292, 21.765], [8.599, 8.03, 10.773], [7.15, 6.65, 18.817], [2.298, 7.691, 16.226], [7.654, 0.819, 23.146], [5.854, 3.967, 19.932], [7.65, 10.065, 21.559], [5.956, 1.017, 19.902], [9.289, 6.107, 19.901], [0.406, 6.795, 18.133], [5.902, 7.226, 23.577], [7.702, 4.764, 19.397], [4.154, 0.818, 23.144], [0.718, 10.612, 16.032], [5.743, 2.629, 17.219], [9.424, 2.536, 17.91], [2.402, 8.656, 22.041], [9.403, 3.41, 22.061], [9.401, 4.784, 23.53], [2.404, 1.969, 23.581], [7.558, 10.519, 19.453], [5.903, 8.656, 22.041], [0.633, 10.258, 19.533], [6.141, 6.444, 17.072], [4.062, 4.902, 19.426], [9.012, 7.527, 18.464], [4.393, 10.352, 19.482], [2.352, 7.598, 18.301], [7.652, 6.076, 23.156], [4.152, 6.076, 23.155], [9.43, 8.927, 19.886], [9.402, 7.225, 23.576], [5.901, 10.03, 23.508], [7.958, 9.366, 17.708], [2.4, 4.784, 23.53], [5.904, 3.408, 22.062], [5.727, 8.183, 15.994], [8.955, 4.5, 17.713], [2.601, 3.547, 19.944], [0.652, 6.075, 23.154], [4.326, 6.513, 18.086], [4.151, 4.816, 21.576], [0.654, 0.819, 23.144], [4.741, 0.117, 15.611], [5.928, 9.049, 19.802], [0.85, 3.391, 18.148], [0.652, 4.817, 21.575], [5.902, 4.784, 23.53], [7.653, 4.818, 21.575], [2.301, 8.832, 19.909], [0.653, 2.294, 21.766], [9.406, 10.028, 23.509], [2.401, 7.225, 23.575], [3.748, 9.179, 17.74], [4.153, 7.54, 21.76], [0.652, 7.539, 21.758], [9.403, 8.655, 22.042], [9.921, 1.526, 16.313], [9.362, 3.552, 19.956], [2.405, 3.408, 22.061], [9.404, 1.968, 23.583], [7.652, 7.539, 21.758], [7.655, 2.294, 21.767], [4.305, 0.963, 13.445], [0.846, 9.522, 17.693], [0.455, 5.044, 19.414], [5.906, 1.968, 23.584], [2.404, 10.031, 23.51], [2.303, 6.012, 19.565], [9.554, 0.96, 19.27], [4.148, 10.064, 21.556], [5.947, 5.664, 15.043], [3.742, 7.824, 14.195], [1.757, 6.491, 14.766], [2.586, 2.376, 18.193], [4.804, 6.287, 13.767], [9.244, 5.503, 16.118], [2.62, 3.516, 12.104], [7.808, 7.189, 12.334], [6.387, 4.51, 17.482], [7.442, 1.9, 17.958], [3.884, 3.75, 17.713], [6.264, 3.812, 13.976], [2.308, 0.927, 19.467], [7.965, 9.015, 15.709], [2.412, 10.108, 12.164], [8.856, 5.735, 13.029], [8.162, 7.107, 16.496], [4.386, 1.36, 18.028], [2.342, 10.05, 14.78], [8.016, 8.195, 13.86], [9.738, 9.368, 15.405], [4.002, 8.989, 15.859], [5.924, 7.345, 12.666], [3.144, 5.317, 14.544]]}, "run_times": ["melt and quench of 2 cells with the learned potential PET-MAD, 64 runs (168 atoms): 2,368 to 6,025 s each on 4 vCPUs (AMD EPYC, Intel Xeon).", "r²SCAN relaxation, 128 runs (168 atoms): 86 to 1,017 s each on 16 vCPUs (AMD EPYC, Intel Xeon).", "HSE06 single point, 4 runs (168 atoms): 381 to 480 s each on 16 vCPUs (AMD EPYC)."]}